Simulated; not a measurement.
{"formula": "Zr6AgBi2", "space_group": "P-62m", "property": "electric field gradients and quadrupole couplings", "method": {"name": "r²SCAN", "program": "dft", "known_error": "In our tests on 74 crystals, 83 quadrupole couplings of various elements lay typically 10% from the measured ones, and within 25% four times in five, though small ones can be far off."}, "notes": ["The gradients are for atoms at rest. Vzz is the tensor's principal value of largest size. A coupling is the size of eQVzz/h, for the isotope's tabulated quadrupole moment Q (Stone, IAEA, INDC(NDS)-0833, 2021, and for Bi arXiv:2503.19488). A site's number counts its element's sites in the structure's order. The gradients are calculated with harder PAW data than usual, which can change the gradients at elements other than Bi by about a tenth.", "Spin–orbit coupling is left out, which can move the gradients at and beside Bi. In our tests it moved some heavy elements' by next to nothing, and Bi's in Bi₂Se₃ by over half."], "caution": "Some of these results are doubtful; see the notes after them.", "structure": {"cell": {"a": 7.911, "c": 3.843}, "sites": [["Zr", "3f", 0.4019, 0, 0], ["Zr", "3g", 0.7507, 0, 0.5], ["Ag", "1a", 0, 0, 0], ["Bi", "2d", "1/3", "2/3", 0.5]], "relaxed_in": "r²SCAN", "starting_structure": "a calculated one from the Alexandria database"}, "values": {"sites": {"Zr1": {"Vzz_1e21_V_per_m2": -6.97, "asymmetry": 0.73, "isotope": "91Zr", "quadrupole_coupling_size_MHz": 29.7, "highest_NQR_line_MHz": 8.21}, "Zr2": {"Vzz_1e21_V_per_m2": 3.18, "asymmetry": 0.98, "isotope": "91Zr", "quadrupole_coupling_size_MHz": 13.5, "highest_NQR_line_MHz": 3.59}, "Ag": {"Vzz_1e21_V_per_m2": 3.87, "asymmetry": 0.0}, "Bi": {"Vzz_1e21_V_per_m2": 9.17, "asymmetry": 0.0, "Vzz_axis": "along c", "isotope": "209Bi", "quadrupole_coupling_size_MHz": 93.6, "highest_NQR_line_MHz": 15.6}}}, "ground_state": {"method": "r²SCAN", "program": "dft", "energy_above_hull_meV_per_atom": 23, "magnetic_order": "none"}, "notes_on_the_results": {"notes": ["By Löwdin's projections, Bi's p orbital along the axis of Vzz holds 1.22 electrons, and the two across it 1.26 each on average. These counts move charge from anions to cations, so they compare only between sites with like neighbours, and to about 0.03 electron. In our tests an imbalance of under 0.2 electron followed the gradient poorly.", "At Zr1, Zr2 and Ag, a coarser mesh of k-points may change the gradient by up to a quarter, or by 0.04 × 10²¹ V/m² where it is small.", "Where the asymmetry is near 1, Vzz's sign and axis say little."]}, "run_times": {"this_property": ["r²SCAN single point with electric field gradients (9 atoms, 2,541 k-points, 800 eV cutoff): 33 s on 16 vCPUs (AMD EPYC).", "r²SCAN single point with electric field gradients (9 atoms, 1,088 k-points, 800 eV cutoff): 1.9 min on 4 vCPUs (AMD EPYC).", "r²SCAN single point (9 atoms, 637 k-points): 41 s on 4 vCPUs (AMD EPYC).", "Together these used 19 vCPU-minutes."]}}